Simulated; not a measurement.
{"formula": "Ag7Au3Zn", "space_group": "P3m1", "property": "relaxed structure and formation energy", "method": {"name": "r²SCAN", "program": "dft", "known_error": "On alloys and other crystals with few anions or none in our tests, it missed measured formation enthalpies by 0.05 eV per atom and volumes by 1.5% on average. Its competing phases and elements may have used any of our builds. Put on one zero, their energies agreed within 0.13 meV per atom in nine of ten, but about one magnetic run in fifty ended in another state."}, "notes": ["A learned potential took the relaxation's first steps, and DFT finished it. No distortion of lower symmetry was looked for, except any that an order of spins or orbitals brings, so the crystal may be unstable against one.", "The values with spin–orbit coupling rest on a further run, with no atom moved. All the others leave it out.", "The hull is built from a list of measured and predicted phases of these elements, in the same method. Most of those were relaxed by a learned potential and then loosely by DFT, which in a few left the potential's cell as it was.", "In our tests the cohesive energies of 22 transition metals missed by 0.4 eV per atom on average, and a compound carries its elements' errors in proportion.", "The states at the Fermi level are averaged over about 0.1 eV.", "A label such as Ag1 counts that element's sites, in the structure's order.", "The formation energy is relative to fcc Ag, fcc Au and hcp Zn.", "Our list of phases has no other structure of this formula, so none was compared."], "values": {"formation_energy_eV_per_atom": -0.002, "energy_above_hull_meV_per_atom": 87, "cohesive_energy_eV_per_atom": 2.9, "band_gap_eV": 0.0, "states_at_fermi_level_per_eV_per_atom": 0.21, "unenhanced_sommerfeld_coefficient_mJ_per_K2_per_mol_of_atoms": 0.5, "density_g_per_cm3": 11.85, "volume_Å3_per_atom": 17.97, "magnetic_order": "none", "formation_energy_with_spin_orbit_eV_per_atom": -0.003, "band_gap_with_spin_orbit_eV": 0.0, "states_at_fermi_level_with_spin_orbit_per_eV_per_atom": 0.21, "dimensions_of_bonding": 3, "is_polar": true, "nearest_neighbours_Å": {"Au–Zn": 2.74, "Ag–Ag": 2.83, "Ag–Au": 2.83}, "neighbours": {"Ag1": "3 Au at 2.86 Å and 9 Ag (6 at 2.86 and 3 at 2.89 Å) [cuboctahedron]", "Ag2": "8 Ag (2 at 2.84, 4 at 2.86 and 2 at 2.87 Å), 2 Au at 2.88 Å and 1 Zn at 2.93 Å", "Ag3": "7 Ag (2 at 2.83, 2 at 2.84 and 3 at 2.89 Å), 2 Au at 2.83 Å and 2 Zn at 2.86 Å", "Au": "1 Zn at 2.74 Å, 5 Ag (2 at 2.83, 1 at 2.86 and 2 at 2.88 Å) and 4 Au (2 at 2.85 and 2 at 2.88 Å)", "Zn": "3 Au at 2.74 Å and 9 Ag (6 at 2.86 and 3 at 2.93 Å) [cuboctahedron]"}, "lowest_mixture_of_other_formulas": [{"formula": "Ag3Au", "space_group": "Pm-3m", "share_of_atoms": 0.727, "formation_energy_eV_per_atom": -0.059, "structure_is_from": "the Materials Project"}, {"formula": "AgAuZn", "space_group": "P6_3/mmc", "share_of_atoms": 0.273, "formation_energy_eV_per_atom": -0.169, "structure_is_by_analogy": true}], "energy_above_that_mixture_meV_per_atom": 87}, "structure": {"cell": {"a": 5.724, "c": 6.968}, "sites": [["Ag", "1a", 0, 0, 0], ["Ag", "3d", 0.4998, 0.5002, 0.0054], ["Ag", "3d", 0.8315, 0.1685, 0.3382], ["Au", "3d", 0.1676, 0.8324, 0.6667], ["Zn", "1b", "1/3", "2/3", 0.3522]], "relaxed_in": "r²SCAN", "before_relaxation": {"source": "a calculated one from the Alexandria database", "space_group": "P3m1", "cell": {"a": 5.84, "c": 6.93}, "sites": [["Ag", "1a", 0, 0, 0], ["Ag", "3d", 0.5, 0.5, 0.0047], ["Ag", "3d", 0.8308, 0.1692, 0.3383], ["Au", "3d", 0.1679, 0.8321, 0.6656], ["Zn", "1b", "1/3", "2/3", 0.3464]]}}, "notes_on_the_results": {"notes": ["No lower state came from starting with parallel spins."]}, "run_times": {"relaxation_and_ground_state": ["The learned potential PET-MAD, first guess at the structure, which DFT may not use (11 atoms): 10 s on 4 vCPUs (AMD EPYC).", "r²SCAN single point, 5 runs (11 atoms): from 15 s (144 k-points, light settings) to 40 s (525 k-points) on 4 vCPUs (Intel Xeon), summing to 2.1 min.", "r²SCAN relaxation, 2 runs (11 atoms, 5 steps): 13 s (525 k-points) and 20 s (243 k-points) on 16 vCPUs.", "r²SCAN single point with band energies (11 atoms, 288 k-points, bands at 131 k-points): 24 s on 16 vCPUs (Intel Xeon).", "r²SCAN single point with density of states (11 atoms, 5×5×5 k-mesh, 10×10×10 k-mesh for the density of states): 23 s on 16 vCPUs (Intel Xeon).", "r²SCAN+SOC single point with density of states (11 atoms, 5×5×5 k-mesh, 10×10×10 k-mesh for the density of states): 58 s on 16 vCPUs (Intel Xeon).", "Together these used 46 vCPU-minutes."]}}